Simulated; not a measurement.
{"formula": "CaAgScF6", "space_group": "P4_2nm", "property": "large polarons", "method": {"name": "r²SCAN, by Fröhlich's model and Feynman's solution of it, from the band masses, the Born charges and the vibrations at Γ", "program": "dft", "known_error": "In our tests on six simple semiconductors and halides, the electrons' coupling lay within 20% of the value that follows from measurements in five (listed by Devreese, arXiv:cond-mat/0004497) and was half of it in CuCl (whose measured phonon we took from memory), and holes, edges of d or f bands and compounds of Pb, Bi or Po weren't tested."}, "notes": ["Masses are in electron masses, at the polar phonons' energy from each band edge, and α is the Fröhlich coupling. The model leaves out short-range forces, which can trap a carrier whatever its α.", "The remaining notes are on the crystal's structure and ground state.", "r²SCAN puts Cu's and Ag's filled d levels too high, so such a compound's gap is typically 1 to 2 eV too narrow, and can close."], "caution": "Some of these results are doubtful; see the notes after them.", "values": {"electron_frohlich_coupling": 4.25, "electron_polaron_binding_meV": 218, "electron_polaron_mass_m_e": 1.9, "hole_frohlich_coupling": 17.2, "hole_polaron_binding_meV": null, "hole_polaron_mass_m_e": null, "mean_longitudinal_polar_phonon_meV": 48}, "structure": {"cell": {"a": 5.17, "c": 10.36}, "sites": [["Ag", "2a", 0, 0, 0], ["Ca", "2a", 0, 0, 0.3291], ["Sc", "2a", 0, 0, 0.6652], ["F", "4c", 0.1759, 0.1759, 0.5127], ["F", "4c", 0.196, 0.196, 0.8029], ["F", "4c", 0.2245, 0.2245, 0.1786]], "relaxed_in": "r²SCAN", "starting_structure": "a calculated one from the Alexandria database"}, "ground_state": {"method": "r²SCAN", "program": "dft", "energy_above_hull_meV_per_atom": 41, "magnetic_order": "none"}, "notes_on_the_results": {"notes": ["ε∞ is 2.31 and ε₀ is 7.22, and 1/ε∞ − 1/ε₀, as a mean over directions, is 0.294. The longitudinal polar modes that screen most lie between 16 and 70 meV. One mean stands for them only roughly.", "Electrons, at Γ: the conductivity mass is 0.68, and α uses ⟨√m⟩² = 0.68. Summed over the polar modes, α is 4.25, and with a mean phonon of 48 meV the length √(ħ/2mω) is 10.8 Å. The polaron is bound by 218 meV, and its mass is 1.9.", "Holes, at R: the conductivity mass is 7.4, and α uses ⟨√m⟩² = 12, over 2 bands. Summed over the polar modes, α is 17.19, and with a mean phonon of 49 meV the length √(ħ/2mω) is 2.6 Å. The polaron is bound by 1680 meV, and its mass is 47000. With the band's anisotropy, the coupling is taken to add to the polaron's mass as α = 24.22 would in a round band. The bands' mixing, which is left out, would make the polaron heavier. By direction and band, the masses run from about 2.0 to 210 or more, so one mass stands for them only roughly. The polaron's binding and mass count as no value, since so strongly coupled a carrier may well trap itself and hop, which a large polaron's model doesn't describe.", "The lowest vibration at Γ, at 28 cm⁻¹, is too near zero to tell whether the crystal would distort."]}, "run_times": {"this_property": ["r²SCAN DFPT Γ-point phonons, permittivity and Born charges with their ground state (18 atoms, 75 k-points, further k-points of its own for the field's response): 99 s on 16 vCPUs (Intel Xeon).", "r²SCAN single point with band energies, 2 runs (18 atoms, 75 k-points): 14 s (bands at 56 k-points) and 26 s (bands at 49 k-points) on 16 vCPUs (Intel Xeon).", "Together these used 37 vCPU-minutes."]}}